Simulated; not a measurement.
{"formula": "Tl2BiInCl6", "space_group": "R3", "property": "band gap", "method": {"name": "HSE06, without phonons or spin–orbit coupling, but for the values that name the coupling", "program": "dft", "known_error": "In our tests on ten halides of Tl or Pb, HSE06 without spin–orbit coupling missed the measured gap by 0.3 eV on average, either way."}, "notes": ["The change that spin–orbit coupling makes to the gap is from HSE06 made self-consistent with it.", "In our tests on five halides of Tl or Pb, HSE06's gap with the coupling was 0.4 to 1.0 eV narrower than the measured one.", "Coordinates of k are in the reciprocal axes of the conventional cell."], "caution": "The crystal's structure or ground state is in some doubt; see the notes after the results.", "values": {"band_gap_eV": 2.77, "gap_type": "indirect", "valence_top_at": "Γ", "conduction_bottom_at": "zone-boundary point k = (0, 0, 1.5)", "least_direct_gap_eV": 3.27, "least_direct_gap_at": "Γ", "band_gap_with_spin_orbit_eV": 2.04, "least_direct_gap_with_spin_orbit_eV": 2.09}, "structure": {"cell": {"a": 8.033, "c": 16.4}, "sites": [["Tl", "3a", 0, 0, 0], ["Tl", "3a", 0, 0, 0.4737], ["Bi", "3a", 0, 0, 0.7281], ["In", "3a", 0, 0, 0.2496], ["Cl", "9b", -0.0058, 0.3982, 0.4723], ["Cl", "9b", 0.0847, 0.6798, 0.2922]], "relaxed_in": "r²SCAN+rVV10", "starting_structure": "a calculated one from the Alexandria database"}, "ground_state": {"method": "r²SCAN+rVV10", "program": "dft", "energy_above_hull_meV_per_atom": 100, "band_gap_eV": 2.31, "band_gap_with_spin_orbit_eV": 1.65, "magnetic_order": "none"}, "notes_on_the_results": {"notes": ["The remaining notes are on the crystal's structure and ground state.", "The crystal's relaxation moved far from the starting structure."]}, "run_times": {"this_property": ["HSE06 single point with band energies, 2 runs (10 atoms): 12 s (16 k-points, bands at 3 k-points) and 14 s (50 k-points, bands at 1 k-point) on 16 vCPUs (AMD EPYC).", "HSE06+SOC single point with band energies (10 atoms, 16 k-points, bands at 3 k-points): 2.0 min on 16 vCPUs (AMD EPYC).", "Together these used 39 vCPU-minutes."]}}